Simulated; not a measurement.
{"formula": "CaO", "space_group": "Fm-3m", "property": "relaxed structure and ground state", "method": {"name": "r²SCAN0", "program": "dft", "in_general": "The crystal is relaxed with density functional theory in a plane-wave PAW code, using r²SCAN0, a hybrid of r²SCAN with a quarter of exact exchange, with spin. DFT starts from a learned potential's guess (PET-MAD or PET-OMat) where that lies near the starting structure, and from the starting structure too where the guess goes far. A few collinear magnetic orders are tried wherever a moment survives, and the relaxation keeps the starting symmetry unless such an order lowers it. All this is at 0 K, for perfectly ordered crystals, without zero-point energy, spin–orbit coupling, a Hubbard U or long-range dispersion forces. Here r²SCAN relaxes each crystal first and searches its magnetic orders. r²SCAN0 then relaxes it again on a coarser k-mesh, and its energy is corrected to the usual mesh by the change that r²SCAN shows between the two. In HSE06, where we tested it, that leaves an error of about 2 meV per atom in an insulator, and up to 20 in a metal. Where both functionals give a crystal no moments and a gap of over 0.15 eV, and r²SCAN shows that the coarser mesh displaces its structure, that is corrected in the same way."}, "structure": {"cell": {"a": 4.779}, "sites": [["Ca", "4a", 0, 0, 0], ["O", "4b", 0.5, 0.5, 0.5]], "relaxed_in": "r²SCAN0", "starting_structure": "a measured one from the Crystallography Open Database", "before_relaxation": {"space_group": "Fm-3m", "cell": {"a": 4.811}, "sites": [["Ca", "4a", 0, 0, 0], ["O", "4b", 0.5, 0.5, 0.5]]}}, "values": {"volume_Å3_per_atom": 13.65, "density_g_per_cm3": 3.41, "formation_energy_eV_per_atom": -3.211, "band_gap_eV": 6.43, "least_direct_gap_eV": 6.85, "magnetic_order": "none"}, "measured": ["Measured at 300 K: a = 4.811 Å (Fiquet et al., Physics and Chemistry of Minerals, 1999; COD 9006712). The relaxed volume is 2.0% smaller."], "notes_on_the_results": {"notes": ["Relaxed CaO: space group Fm-3m, 2 atoms in the primitive cell, 13.65 Å³ per atom, 3.41 g/cm³", "Neighbours: Ca has 6 O at 2.39 Å [CaO₆ octahedron]. O has 6 Ca at 2.39 Å. The shortest Ca–Ca distance is 3.38 Å.", "Formation energy: −3.211 eV per atom, from fcc Ca (space group Fm-3m) and O₂ molecules.", "Magnetism: no moments.", "r²SCAN had relaxed the crystal to 13.78 Å³ per atom.", "Band gap (r²SCAN0): 6.43 eV, indirect, from Γ to X. The least direct gap is 6.85 eV, at X. On this structure r²SCAN's gap is 4.20 eV, and its least direct gap is 4.57 eV."]}, "run_times": {"this_calculation": ["r²SCAN single point, 4 runs (2 atoms): from 1 s (11×11×11 k-mesh) to 2 s (7×7×7 k-mesh, spin-polarised) on 4 vCPUs (Intel Xeon), summing to 5 s.", "r²SCAN relaxation (2 atoms, 7×7×7 k-mesh, 4 steps): 6 s on 4 vCPUs (Intel Xeon).", "r²SCAN0 relaxation (2 atoms, 5×5×5 k-mesh, 4 steps): 5 s on 16 vCPUs (Intel Xeon).", "r²SCAN single point with band energies, 2 runs (2 atoms, 7×7×7 k-mesh): 1 s (bands at 5 k-points) and 3 s (bands at 73 k-points) on 4 vCPUs (Intel Xeon).", "r²SCAN0 single point (2 atoms, 6×6×6 k-mesh): 2 s on 16 vCPUs (Intel Xeon).", "Together these used 2.9 vCPU-minutes."]}}